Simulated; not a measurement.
{"film": "amorphous In–Ga–Zn oxide (In:Ga:Zn = 2:1:2)", "defect": "an added water molecule", "series": "Water molecules in amorphous In–Ga–Zn oxide (In:Ga:Zn = 2:1:2), from site to site", "method": "Plane-wave PAW DFT in our DFT code, at the one k-point (¼, ¼, ¼) and at the film's own fixed lattice. r²SCAN found the structures, with the middle of a smooth cutoff at 330 eV in the searches and then at 540 eV. HSE06, DD-PBE0 and HISS are single points at those structures, at 510 eV. DD-PBE0 has 1/ε∞ = 0.265 of exact exchange, by the film's calculated ε∞, and HISS is a double range-separated hybrid. An even number of electrons was relaxed without spin, and then tested for a lower magnetic state in r²SCAN, but not in the hybrids. \"HSE06, relaxed\" is no single point, but has each structure converged again in HSE06. At each charge DFT relaxed starting structures about the site. Where a first round of those gave a form of the wanted sort, with an even number of electrons, a learned potential proposed more. The lowest form of that sort was taken, which needn't be the lowest in the cell. Where hops were searched, it then settled, step by step, into any lower minimum that it reaches with its charge kept, either over less than 0.2 eV or, if that minimum is no hop away, by a way no higher than its lowest hop. The film wasn't annealed about it. Only the neutral molecule was searched, whole or split into two hydroxyls. For those, each H in turn was also tried on every O within 6 Å of the chosen one, so they needn't be neighbours. The first starts lay within about 3.5 Å of the chosen O, and were followed wherever they relaxed to. No dispersion correction was added, which would lower a molecule's energy in the film. Its turning and rattling are treated as harmonic vibrations, which is crude in a wide void. A formation energy counts from the free molecule at rest. The edges are from a 2×2×2 mesh through Γ. Electrons that spread over more than a quarter of the atoms are the band's, and give no value. Atoms' charges and spins, lengths and harmonic wavenumbers are r²SCAN's, the last with all but the defect's own atoms held. A free energy adds the ideal gases, those atoms' modes and an O₂'s spin states, less the chosen O's three modes for each O of the film that those atoms include or replace, and no other change in the film's vibrations or edges. To see whether the glass itself had relaxed, each of r²SCAN's forms was undone and relaxed, which can miss a gain. A form one hop away wasn't, and may include one. It's the end of a hop that was recorded, and others may end lower. In, Ga and Zn count as bonded to O, F or N within 2.65, 2.35 and 2.5 Å, and to Cl within 0.35 more. Two anions are bonded within 2.1 Å, or 2.3 with Cl. A metal's count of O leaves out an added O₂. Its bond to O is broken or made if it passes that length by 0.15 Å on both sides. Coordinates are in Å from the middle of the defect's anions, or from the O that has most of a lone hole, as are a form's distances to the chosen site and to other forms. The film's change leaves out any atom that is added or taken out, with its bonds.", "film's_making": "The film is modelled by 7 cubic, periodic and stoichiometric cells of 161 atoms, with no surface and no hydrogen of their own. A learned potential cooled each from a melt, at 10 K/ps from 1,900 to 700 K, at no pressure. 1 more of this film's cells was dropped for beginning to crystallise. r²SCAN relaxed the cells to zero pressure, though a cube keeps a shear stress of about 1 GPa, and aged them: it put a vacancy (neutral, and +2) or a proton at each O, or a hydride beside each metal atom, relaxed, undid that and relaxed again, and kept any form that was over 0.04 eV lower with no O–O or metal–metal bond. A wider search can still find lower ones. A sputtered or ALD film isn't made so, and its structure may differ.", "known_errors": "At 30 sites of ten such defects in three compositions, r²SCAN's search was repeated with up to twice the starts and other random shakes. Of their 55 forms, 51 kept their energy within 0.05 eV. The other four differed by 0.3 to 0.5 eV (20 to 35% of r²SCAN's mean gap), two each way, so a search can miss a lower form. In cells four times as large, relaxed again in r²SCAN at the lower cutoff and with no new search, 55 formation energies moved by 0.13 eV, and 39 levels by 0.12 (root mean squares; both about 9% of that gap). Those of charged added O, of two holes and of two trapped electrons moved by up to 0.5. At the same structures, 16 r²SCAN levels differed in VASP by 0.04 eV, and 47 formation energies by 0.08 (root mean squares; 3 and 6% of that gap).", "lab_check": "No energy or level of this defect in an amorphous film was compared with a measurement, so those and their trends with composition are unchecked. In crystals, the enthalpies of making Zn(OH)₂, GaOOH and In(OH)₃ from their metals' oxides and water vapour were compared with measured ones, at 298 K and with r²SCAN's harmonic modes. HSE06's were 20% off (0.14 eV for each H₂O; a root mean square), within our bar of 0.2 eV, DD-PBE0's 19%, HISS's 18% and r²SCAN's 6%. HSE06's changes between metals were off by 97% of the measured changes (0.2 eV), which misses our bar of 50%, mostly as it binds GaOOH's water too weakly. The other hybrids' were about as far off, and r²SCAN's by 25%.", "cell": {"atoms": "In28 Ga14 Zn28 O91", "side_Å": 12.82, "film's_density_g/cm³": 6.03}, "site": "cell 6, site 149, an O that was chosen beside its cell's widest void", "cell's_gap_eV": {"r²SCAN": 1.3, "HSE06": 2.38, "DD-PBE0": 3.22, "HISS": 3.32, "HSE06, relaxed": 2.44}, "charges": [{"charge": "0", "starting_structures": "169", "it_is": "two hydroxyls", "its_anions": [{"atom": "O", "its_metals_(and_how_many_O_each_has)": "Zn at 2.09 Å (4 O), In at 2.25 Å (5 O), In at 2.29 Å (6 O)", "Bader_charge_e": -1.31}, {"atom": "O", "its_metals_(and_how_many_O_each_has)": "Zn at 1.95 Å (5 O), In at 2.30 Å (5 O)", "Bader_charge_e": -1.27}], "hydrogen": [{"nearest_O_Å": 0.98, "next_O_Å": 1.89, "between_those_O_Å": 2.81, "nearest_O's_metals": "Zn at 1.95 Å (5 O), In at 2.30 Å (5 O)", "other_H_Å": 3.185, "Bader_charge_e": 0.6}, {"nearest_O_Å": 1.012, "next_O_Å": 1.55, "between_those_O_Å": 2.57, "nearest_O's_metals": "Zn at 2.09 Å (4 O), In at 2.25 Å (5 O), In at 2.29 Å (6 O)", "other_H_Å": 3.185, "Bader_charge_e": 0.61}], "from_the_chosen_site_Å": 4.06, "film's_change": {"furthest_move": "O by 0.55 Å", "move_over_0.5_Å": "1 O", "bonds_made": "2 In–O"}, "atoms_within_3.5_Å_xyz": "H 0.07 -0.74 -1.20; H -0.04 1.00 1.47; O 1.47 -0.97 -0.58; O -0.84 -0.62 -1.62; O 0.84 0.62 1.62; O -1.71 1.22 0.61; In 2.06 0.98 -0.29; Zn 0.83 -2.05 0.91; In -1.17 1.59 -1.36; In -2.17 -0.76 0.88; O -1.09 -2.50 0.52; O 0.77 2.41 -1.22", "its_own_atoms'_wavenumbers_cm⁻¹": [3438, 2765, 1267, 1104, 942, 824, 426, 424, 338, 332, 315, 227], "formation_energy_eV": {"r²SCAN": -1.51, "HSE06": -1.14, "DD-PBE0": -1.16, "HISS": -1.19, "HSE06, relaxed": -1.16}, "to_add_for_a_free_energy_eV": {"against": "0.01 bar of H₂O", "100 °C": 0.84}, "lowest_form_of_the_other_sort": {"it_is": "a whole molecule", "its_anions": [{"atom": "O", "its_metals_(and_how_many_O_each_has)": "Zn at 2.00 Å (5 O)", "Bader_charge_e": -1.3}], "hydrogen": [{"nearest_O_Å": 1.035, "next_O_Å": 1.5, "between_those_O_Å": 2.51, "nearest_O's_metals": "Zn at 2.00 Å (5 O)", "other_H_Å": 1.65, "Bader_charge_e": 0.66}, {"nearest_O_Å": 0.981, "next_O_Å": 1.81, "between_those_O_Å": 2.7, "nearest_O's_metals": "Zn at 2.00 Å (5 O)", "other_H_Å": 1.65, "Bader_charge_e": 0.62}], "from_the_chosen_site_Å": 3.67, "film's_change": {"furthest_move": "O by 0.19 Å"}, "its_own_atoms'_wavenumbers_cm⁻¹": [3393, 2404, 1668, 981, 924, 600, 422, 229, 130], "formation_energy_eV": {"r²SCAN": -1.28, "HSE06": -1.02, "DD-PBE0": -1.04, "HISS": -1.13, "HSE06, relaxed": -1.03}, "to_add_for_a_free_energy_eV": {"against": "0.01 bar of H₂O", "100 °C": 0.8}}}], "two_hydroxyls_over_the_whole_molecule_eV": {"r²SCAN": -0.23, "HSE06": -0.12, "DD-PBE0": -0.12, "HISS": -0.06, "HSE06, relaxed": -0.14}, "note_on_the_runs": "A run of rough relaxations has up to four, with the time of all and the steps of the longest.", "run_times": ["rough r²SCAN relaxations of a search, in our DFT code, 46 runs (161 to 164 atoms): 82 to 1,836 s each on 4 vCPUs (AMD EPYC, Intel Xeon).", "relaxations with a learned potential, and not DFT (164 atoms): 6 s on one shared H100.", "r²SCAN relaxation and single point, in our DFT code, 3 runs (161 to 164 atoms): 178 to 327 s each on 8 vCPUs (AMD EPYC, Intel Xeon).", "single points in HSE06, DD-PBE0, HISS, with the search for lower states, in our DFT code, 2 runs (164 atoms): 51 to 54 s each on one H100.", "HSE06 relaxation and single point, in our DFT code, 2 runs (164 atoms): 27 to 29 s each on one H100.", "r²SCAN force constants by finite differences, in our DFT code, 3 runs (161 to 164 atoms): 195 to 583 s each on 8 vCPUs (AMD EPYC).", "the molecule H₂O in each method, with its modes, in our DFT code (3 atoms): 156 s on 8 vCPUs (AMD EPYC).", "rough r²SCAN relaxations of a search, in our DFT code (161 atoms): 39 s on 8 vCPUs (AMD EPYC).", "r²SCAN relaxation and single point, in our DFT code (161 atoms): 12 s on one H200.", "single points in HSE06, DD-PBE0, HISS, with the search for lower states, in our DFT code (161 atoms): 44 s on one H200.", "HSE06 relaxation and single point, in our DFT code (161 atoms): 20 s on one H200.", "single points in r²SCAN, HSE06, DD-PBE0, HISS, with the search for lower states, in our DFT code (161 atoms): 153 s on one H200.", "single points in HSE06, with the search for lower states, in our DFT code (161 atoms): 38 s on one H200."]}